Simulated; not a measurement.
{"formula": "Ba1.3Sr0.7CuO3", "space_group": "Immm", "property": "random alloy", "of": {"alloy": "(Ba1-xSrx)2CuO3", "x": 0.35}, "method": {"name": "r²SCAN on a special quasirandom cell of 60 atoms, at 0 K and without the entropy of mixing; the gap is HSE06's without spin–orbit coupling, from that cell's highest filled level to its lowest empty one", "program": "The DFT code, and icet 4.0 for the arrangement", "known_error": "In our tests on nine magnetic oxides of copper, HSE06's gap was always wider than the measured one, by 1.4 eV on average."}, "notes": ["The gap is that of one small arrangement, whose outermost levels may lie on a few atoms, so it can differ in a larger cell.", "Without a U, r²SCAN's gap in a compound with moments on an open d shell can be several times too narrow, or missing.", "r²SCAN can choose the wrong magnetic order for an end member, or give one to a crystal that really has none.", "The distances are means over each shared site's 7 nearest atoms.", "The formation energy is relative to bcc Ba, fcc Sr (ferromagnetic in r²SCAN, unlike the real metal; the moments lower it by about 8 meV per atom), fcc Cu and O₂ molecules.", "Our list of phases has no other structure of this formula, so none was compared."], "structure": {"cell": {"a": 3.706, "b": 4.042, "c": 12.935}, "sites": [[{"Ba": 0.65, "Sr": 0.35}, "4i", 0, 0, 0.3539], ["Cu", "2a", 0, 0, 0], ["O", "2d", 0.5, 0, 0.5], ["O", "4i", 0, 0, 0.1495]], "relaxed_in": "r²SCAN", "starting_structure": "one between the relaxed Ba2CuO3 and Sr2CuO3, both begun in the structure of Ba2CuO3, which is a calculated one from the Materials Project"}, "values": {"band_gap_eV": 2.71, "mixing_energy_meV_per_atom": 15.9, "interaction_parameter_eV_per_shared_site": 0.209, "formation_energy_eV_per_atom": -2.218, "net_spin_moment_μB_per_atom": 0.0, "mean_sizes_of_spin_moments_in_atomic_spheres_μB": {"Cu": 0.43}, "density_g_per_cm3": 6.02, "volume_Å3_per_atom": 16.14, "volume_above_vegards_law_percent": 0.3, "mean_nearest_neighbour_distances_Å": {"Ba–O": 2.73, "Sr–O": 2.65}}, "ground_state": {"method": "r²SCAN", "program": "dft", "energy_above_hull_meV_per_atom": 16}, "notes_on_the_results": {"notes": ["The cell's spins were started in the antiferromagnetic order that was found for Ba2CuO3. No other start was tried, so a lower state may exist, and a real alloy's spins may be disordered. The mixing energy is taken from each end member's own lowest state, which for Sr2CuO3 is antiferromagnetic.", "The structure is the supercell's average, in Ba2CuO3's symmetry, and the atoms lie up to 0.17 Å from its sites. A learned potential took the relaxation's first steps, and DFT finished it."]}, "run_times": {"this_property": ["r²SCAN single point, 18 runs: from 6 s (6 atoms, 432 k-points, light settings) to 41 s (12 atoms, 144 k-points, spin-polarised, light settings) on 4 vCPUs, summing to 4.2 min.", "r²SCAN single point, 10 runs (spin-polarised): from 6 s (12 atoms, 144 k-points, light settings) to 3.2 min (60 atoms, 48 k-points) on 16 vCPUs, summing to 5.1 min.", "r²SCAN relaxation, 4 runs (6 atoms): from 10 s (392 k-points, 5 steps) to 19 s (392 k-points, 4 steps) on 4 vCPUs, summing to 57 s.", "r²SCAN relaxation, 5 runs (spin-polarised): from 7 s (12 atoms, 90 k-points, 6 steps) to 2.3 min (60 atoms, 24 k-points, 4 steps) on 16 vCPUs, summing to 3.2 min.", "r²SCAN relaxation (12 atoms, 90 k-points, spin-polarised, 7 steps): 3.6 min on 16 vCPUs (Intel Xeon).", "r²SCAN single point, 2 runs (12 atoms, 200 k-points, spin-polarised): 56 to 86 s each on 16 vCPUs (Intel Xeon).", "r²SCAN single point with band energies, 7 runs (spin-polarised): from 9 s (12 atoms, 200 k-points, bands at 41 k-points) to 8.9 min (60 atoms, 48 k-points, bands at 83 k-points) on 16 vCPUs, summing to 18 min.", "The learned potential PET-MAD, first guess at the structure, which DFT may not use (6 atoms): 14 s on 4 vCPUs (Intel Xeon).", "The learned potential PET-OMat, relaxations of the shaken end members, with the choice of their supercell (60 atoms): 23 s on 4 vCPUs (Intel Xeon).", "icet and the learned potential PET-OMat, search for a special quasirandom structure, and its relaxation to start DFT from (60 atoms): 29 s on 4 vCPUs (Intel Xeon).", "HSE06 single point with band energies (60 atoms, 6 k-points, bands at 3 k-points, spin-polarised): 4.3 min on 32 vCPUs (AMD EPYC).", "Together these used 11 vCPU-hours.", "Its runs, timed or not, include those on its pure end members."]}}